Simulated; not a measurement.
{"property": "binding energies and charge levels of a defect pair", "host": "monoclinic ZrO₂", "formula": "ZrO2", "space_group": "P2_1/c", "defect": "Mg on a site of Zr next to an interstitial F", "symbol": "Mg_Zr–F_i", "method": "The defects' values and the gaps are calculated by DFT, and not measured. The main ones are the hybrid HSE06's, with PBE0's and r²SCAN's beside them where those were obtained. The program is the DFT code, a plane-wave PAW code, at 420 eV, with one mean-value k-point in each supercell. In every functional the cell is held at r²SCAN's lattice, and the host's sites and the distances between them are r²SCAN's. At each charge r²SCAN relaxed many starts in the small cell (sites, bonds made or broken, spins and random moves), and the best of those in the main cell. HSE06 then relaxed the best few at the charges that might be stable, with further starts where a carrier might settle on one atom. PBE0, whose gap is wider, relaxed HSE06's lowest states again. Charged cells have Kumagai and Oba's correction (Phys. Rev. B 89, 195205), by our own code, with the static permittivity. Band edges are the perfect crystal's in the same functional, a hybrid's from a coarse mesh plus r²SCAN's change to a fine one, and they aren't shifted to the measured gap. As a check of the size, r²SCAN's lowest structures were relaxed again in the large cell. There is no spin–orbit coupling, dispersion term or vibrational energy. Each run's spin is collinear and fixed. Open shells with no net spin were tried only on dangling bonds in a covalent crystal, or where some moments had turned over by themselves. Holes on separate anions were mostly tried only with parallel spins, so their net spin is undecided.", "known_error": "Against 60 measured levels of pairs, most of them in Si and none a deep one in an oxide, this method's HSE06 missed by 0.09 eV on average and by at most 0.42, so close levels or spins may be in the wrong order, and 14 of the 60 came out metastable or at or beyond a band's edge. Against 18 measured binding energies HSE06 missed by 0.21 eV on average and by at most 0.74, nearly always binding too strongly. Other functionals' values weren't checked against measurements. Levels in wide-gap oxides and nitrides are probably less sure, since they move with the share of exact exchange. The large cell moved about 95% of r²SCAN's levels and bindings by 0.09 eV or less, though it tends to move a layered host's further. Searching 61 defects again, with three times the random moves, found a lower state in HSE06 for 5 of them, by 0.2 to 0.5 eV, and at 7 of 183 stable charges.", "definitions": "The two parts are nearest neighbours of their kinds of site, and an interstitial lies beside its partner or on an atom beside it. A binding energy is the separate parts' energy less the pair's, so it's positive where they attract. At a fixed charge the parts share it in the cheapest way that their counted states allow, which may leave a hole (h⁺) or an electron (e⁻) to the crystal. At a given Fermi level each has its own stable charge, and electrons come and go at that level. A neutral defect is the lowest of its neutral state and its charged ones with their carriers given to the crystal, at the band's edge or self-trapped. Each charge has the lowest sites, shape and spin that were found for it, so a level may join states on unlike sites. Levels are thermodynamic. Stable charges, structures and unlabelled values are HSE06's. A level at or just beyond an edge is of a localised state, and may lie inside the real gap, above all where HSE06's is too narrow. Another functional's values are for the same charges, from its own valence band, and may lie outside its own gap. They're left out where no such state was obtained in it, or its lowest isn't counted. A state isn't counted if a carrier has over 30% of its weight spread on the far half of the atoms, so shallow, hydrogen-like levels are missing, and such a donor or acceptor shows as charged across the gap. Nor is one in which the host breaks down at an extreme charge, by joining its anions with more holes than the parts bring or by further atoms leaving their sites, though most that have a milder charge's shape do count, as do most pairs with v_O at +2. Such states weren't searched in full. A state's energy is its cell's less the perfect cell's, with its electrons exchanged at the valence band's top and no reservoir for its atoms. Its nearest atoms are in Å from its middle. An atom's moment is the spin in its share of the cell, which can be a neighbour's dangling bond's. A small v is a vacancy.", "notes_with_values_in_HSE06_unless_they_name_another_method": ["Some of these results are doubtful; see the notes after them."], "band_gap_eV": {"HSE06": 5.21, "PBE0": 5.97, "r2SCAN": 4.16}, "binding_energies": {"at_fixed_charge": [{"reaction": "Mg_Zr(0) + F_i(-1) → Mg_Zr–F_i(-1)", "binding_eV": {"HSE06": 1.51, "PBE0": 1.51, "r2SCAN": 1.44, "r2SCAN_in_the_large_cell": 1.41}}, {"reaction": "Mg_Zr(-2) + F_i(-1) → Mg_Zr–F_i(-3)", "binding_eV": {"HSE06": -0.05, "PBE0": -0.04, "r2SCAN": 0.0, "r2SCAN_in_the_large_cell": 0.01}}], "by_fermi_level_in_HSE06": [{"fermi_level": "the host's own trapped hole's", "reaction": "Mg_Zr(+2) + F_i(+1) + 4 e⁻ → Mg_Zr–F_i(-1)", "doubt": "Undecided, since in HSE06 it would move by +0.4 eV with the rearranged states that aren't counted.", "binding_eV": {"HSE06": -0.5}}, {"fermi_level": "mid-gap", "reaction": "Mg_Zr(-2) + F_i(-1) → Mg_Zr–F_i(-3)", "binding_eV": {"HSE06": -0.05}}, {"fermi_level": "the conduction band's bottom", "reaction": "Mg_Zr(-2) + F_i(-1) → Mg_Zr–F_i(-3)", "binding_eV": {"HSE06": -0.05}}], "between_neutral_defects_in_HSE06": {"doubt": "Undecided, since in HSE06 it would move by +1.8 eV with the rearranged states that aren't counted.", "binding_eV": {"HSE06": 0.39}, "with_their_carriers_in_the_crystal": ["Mg_Zr–F_i(-1)"]}}, "stable_charges_in_HSE06": [-1, -3], "charge_transition_levels": [{"transition": "(-1/-3)", "above_valence_band_eV": {"HSE06": 2.14, "PBE0": 2.52, "r2SCAN": 1.28, "r2SCAN_in_the_large_cell": 1.27}, "below_conduction_band_in_HSE06_eV": 3.07}], "levels_of_metastable_charges_between": [{"transition": "(-1/-2)", "above_valence_band_eV": {"HSE06": 2.33, "r2SCAN": 1.33}, "below_conduction_band_in_HSE06_eV": 2.88}, {"transition": "(-2/-3)", "above_valence_band_eV": {"HSE06": 1.95, "r2SCAN": 1.24}, "below_conduction_band_in_HSE06_eV": 3.26}], "parts_alone": {"Mg_Zr": {"stable_charges_in_HSE06": [2, 1, 0, -2], "charge_transition_levels": [{"transition": "(+2/+1)", "above_valence_band_eV": {"HSE06": 0.23, "PBE0": 0.61}, "below_conduction_band_in_HSE06_eV": 4.98}, {"transition": "(+1/0)", "above_valence_band_eV": {"HSE06": 0.66, "PBE0": 1.04}, "below_conduction_band_in_HSE06_eV": 4.55}, {"transition": "(0/-2)", "above_valence_band_eV": {"HSE06": 1.36, "PBE0": 1.74, "r2SCAN": 0.57, "r2SCAN_in_the_large_cell": 0.57}, "below_conduction_band_in_HSE06_eV": 3.85}], "levels_of_metastable_charges_between": [{"transition": "(0/-1)", "above_valence_band_eV": {"HSE06": 1.71, "PBE0": 2.09, "r2SCAN": 0.77, "r2SCAN_in_the_large_cell": 0.79}, "below_conduction_band_in_HSE06_eV": 3.5}, {"transition": "(-1/-2)", "above_valence_band_eV": {"HSE06": 1.0, "PBE0": 1.39, "r2SCAN": 0.36, "r2SCAN_in_the_large_cell": 0.35}, "below_conduction_band_in_HSE06_eV": 4.2}]}, "F_i": {"stable_charges_in_HSE06": [1, 0, -1], "charge_transition_levels": [{"transition": "(+1/0)", "above_valence_band_eV": {"HSE06": 0.52, "PBE0": 0.9, "r2SCAN": -0.06, "r2SCAN_in_the_large_cell": -0.05}, "below_conduction_band_in_HSE06_eV": 4.69}, {"transition": "(0/-1)", "above_valence_band_eV": {"HSE06": 1.3, "PBE0": 1.68, "r2SCAN": 0.65, "r2SCAN_in_the_large_cell": 0.66}, "below_conduction_band_in_HSE06_eV": 3.91}]}}, "states": [{"method": "HSE06", "charge": -1, "stable_for_fermi_levels_eV": [0.0, 2.14], "net_spin_μB": 0, "structure": "One O lies between the sites, with 1 O at 1.44 Å, 1 Mg at 2.08 Å and 1 Zr at 2.42 Å. One F lies 0.72 Å from a 3-fold site of O, with 2 Zr at 2.10 to 2.29 Å, 1 Mg at 2.17 Å and 5 O at 2.45 to 2.68 Å. One Mg lies on a 7-fold site of Zr, with 7 O at 2.08 to 2.46 Å and 1 F at 2.17 Å.", "energy_eV": {"HSE06": 1463.983}, "of_which_Kumagai_Oba_correction_eV": 0.151, "nearest_atoms": ["O 0.65 0.67 -0.95", "F 0.42 -1.07 0.76", "Mg -1.07 0.40 0.19", "O 0.31 2.06 -0.70", "Zr 1.89 -2.11 -0.32", "O -1.78 -0.96 -1.28", "O -0.22 1.25 1.94", "O -2.23 -1.02 1.40", "O -2.65 1.71 1.14", "Zr 1.40 0.18 2.41", "Zr 2.14 0.22 -2.80", "O -2.18 1.71 -1.58", "O 0.19 -1.27 3.21", "O 1.10 -1.43 -2.17", "O 2.88 -0.94 1.35", "O 0.63 1.47 -3.38", "O 0.18 -3.23 -0.65", "O 3.03 1.71 -1.53", "Zr -0.65 2.80 -2.53", "Zr 1.97 3.28 -0.29", "O 2.56 1.75 1.12"], "next_state_found": {"method": "HSE06", "higher_by_eV": {"HSE06": 1.24}, "net_spin_μB": 2, "structure": "One O lies between the sites, with 3 O at 2.07 to 2.63 Å, 3 Zr at 2.19 to 2.32 Å and 1 F at 2.40 Å. One F lies 0.99 Å from a 3-fold site of O, with 2 Zr at 2.20 to 2.39 Å, 1 Mg at 2.28 Å and 6 O at 2.28 to 2.64 Å. One Mg lies on a 7-fold site of Zr, with 6 O at 2.03 to 2.33 Å and 1 F at 2.28 Å. Its largest moments, in μB, are 0.82 on O, 0.62 on O and 0.37 on O."}}, {"method": "HSE06", "charge": -2, "stable_for_fermi_levels_eV": null, "net_spin_μB": 1, "structure": "One O lies between the sites, with 4 O at 2.07 to 2.65 Å, 3 Zr at 2.20 to 2.34 Å and 1 F at 2.34 Å. One F lies 0.94 Å from a 3-fold site of O, with 2 Zr at 2.16 to 2.23 Å, 6 O at 2.34 to 2.69 Å and 1 Mg at 2.44 Å. One Mg lies on a 7-fold site of Zr, with 6 O at 2.04 to 2.47 Å and 1 F at 2.44 Å. Its largest moments, in μB, are 0.64 on O and 0.34 on O.", "energy_eV": {"HSE06": 1466.315}, "of_which_Kumagai_Oba_correction_eV": 0.427}, {"method": "HSE06", "charge": -3, "stable_for_fermi_levels_eV": [2.14, 5.21], "net_spin_μB": 0, "structure": "One O lies between the sites, with 3 Zr at 2.05 to 2.32 Å, 1 F at 2.36 Å and 3 O at 2.42 to 2.63 Å. One F lies between the sites, with 3 Zr at 2.16 to 2.57 Å, 6 O at 2.36 to 2.80 Å and 1 Mg at 2.58 Å. One Mg lies on a 7-fold site of Zr, with 6 O at 2.03 to 2.48 Å and 1 F at 2.58 Å. A 3-fold site of O is empty, 1.31 Å from the O, 1.17 Å from the F and 2.34 Å from the Mg.", "energy_eV": {"HSE06": 1468.26}, "of_which_Kumagai_Oba_correction_eV": 0.849, "nearest_atoms": ["O 0.24 0.41 -1.52", "F -0.69 -0.96 0.15", "Mg 0.60 0.61 1.75", "Zr -1.57 0.95 -0.73", "Zr 0.95 -1.53 -1.14", "O -1.06 1.61 1.13", "O -0.64 -0.82 2.52", "O 1.31 2.09 3.01", "O 2.04 -0.49 0.55", "O 1.80 -0.52 3.30", "Zr 1.32 0.55 -3.57", "O 0.41 -1.25 -3.27", "O -3.09 -0.55 0.59", "O 1.76 2.26 0.31", "O -0.66 -2.81 -1.51", "O -0.79 2.75 -1.33", "Zr -2.19 -1.95 1.98", "O 2.65 -0.51 -2.06", "O 2.16 2.10 -2.31", "O -1.12 -3.53 1.23", "O -0.31 1.71 -3.99", "O -2.52 -0.52 -2.07"], "next_state_found": {"method": "HSE06", "higher_by_eV": {"HSE06": 0.06}, "net_spin_μB": 0, "structure": "One F lies between the sites, with 3 Zr at 2.26 to 2.37 Å and 7 O at 2.32 to 2.78 Å. One Mg lies on a 7-fold site of Zr, with 7 O at 2.02 to 2.48 Å. Those two atoms are 3.24 Å apart. Of the host's other atoms, these have drawn together: Zr–O from 3.75 to 2.80 Å."}}], "search": {"charges_tried": [-5, -4, -3, -2, -1, 0, 1], "r2SCAN_relaxations_in_the_small_cell": 466, "r2SCAN_relaxations_in_the_main_cell": 34, "HSE06_relaxations": 25}, "host_crystal": {"lattice": "relaxed in r²SCAN", "primitive_cell_Å": ["5.1540 0.0000 -0.0098", "0.0000 5.2256 0.0000", "-0.8618 0.0000 5.2606"], "atoms_Å": ["Zr 0.9036 0.2201 1.5249", "Zr 3.3885 5.0055 3.7259", "Zr 3.8195 2.8328 1.0956", "Zr 0.4727 2.3927 4.1552", "O -0.1904 3.8812 2.7459", "O 4.4826 1.3444 2.5049", "O 4.0516 1.2684 5.1352", "O 0.2405 3.9572 0.1156", "O 1.6574 0.8734 3.4432", "O 2.6348 4.3522 1.8076", "O 2.2039 3.4861 4.4379", "O 2.0883 1.7394 0.8129"], "static_permittivity_in_r2SCAN_xx_yy_zz": [22.5, 21.0, 16.8], "supercells": {"small": {"atoms": 72, "nearest_image_Å": 9.6}, "main": {"atoms": 144, "nearest_image_Å": 12.5, "matrix": [[-1, -2, -1], [1, -2, 1], [-2, 1, 1]], "k_point": [0.23, -0.23, 0.208]}, "large": {"atoms": 288, "nearest_image_Å": 16}}}, "notes_on_the_results": {"notes_with_values_in_HSE06_unless_they_name_another_method": ["Mg_Zr–F_i(-1) is metastable: in r²SCAN the same atoms are 0.65 eV lower as another defect, which isn't counted and wasn't itself searched. There: One Mg lies on a 7-fold site of Zr, with 1 F at 2.08 Å and 7 O at 2.12 to 2.50 Å. One F lies on a 3-fold site of O, with 1 Mg at 2.08 Å, 2 Zr at 2.13 to 2.26 Å and 5 O at 2.51 to 2.70 Å. One O lies 0.86 Å from a 3-fold site of O, with 1 O at 1.46 Å and 2 Zr at 2.12 to 2.33 Å.", "In HSE06, for Fermi levels from 0.00 to 1.95 eV, the atoms of Mg_Zr–F_i are lowest at the charge 0, by up to 1.95 eV, with an atom on or near another's site. That is taken as another defect and isn't counted, so the charges that are given as stable there are only metastable. There: One O lies between the sites, with 1 O at 1.31 Å, 1 Mg at 2.06 Å and 1 Zr at 2.81 Å. One F lies 0.50 Å from a 3-fold site of O, with 2 Zr at 2.12 to 2.26 Å, 1 Mg at 2.16 Å and 5 O at 2.33 to 2.64 Å. One Mg lies 0.39 Å from a 7-fold site of Zr, with 7 O at 2.02 to 2.55 Å and 1 F at 2.16 Å. Its largest moments, in μB, are 0.60 on O and 0.31 on O.", "In r²SCAN, at some Fermi levels, the atoms of Mg_Zr–F_i are lower as another defect of charge +1, which isn't counted. There: One O lies between the sites, with 2 O at 1.45 to 1.46 Å, 1 Mg at 2.28 Å and 1 Zr at 2.67 Å. One Mg lies 0.36 Å from a 7-fold site of Zr, with 7 O at 2.05 to 2.28 Å and 1 F at 2.46 Å. One F lies on a 3-fold site of O, with 2 Zr at 2.12 to 2.15 Å, 1 Mg at 2.46 Å and 5 O at 2.55 to 2.75 Å.", "Mg_Zr(+2) has more bonds between the host's anions than at -2, so its further holes may be held by the rearranged host as much as by the defect.", "Mg_Zr(+1) has more bonds between the host's anions than at -2, so its further holes may be held by the rearranged host as much as by the defect.", "Mg_Zr(+1) has a state in which atoms of the host have joined or left their sites to take the further holes, which isn't counted. It would lie under the less positive charges for a Fermi level below 0.91 eV. The state that is given lies 0.25 eV above it.", "Mg_Zr(+2) has a state in which atoms of the host have joined or left their sites to take the further holes, which isn't counted. It would lie under the less positive charges for a Fermi level below 0.95 eV. The state that is given lies 1.01 eV above it.", "F_i(+1) is metastable: in r²SCAN the same atoms are 1.61 eV lower as another defect, which isn't counted and wasn't itself searched. There: One F lies on a 3-fold site of O, with 3 Zr at 2.17 to 2.27 Å and 5 O at 2.39 to 2.73 Å. One O lies 0.77 Å from a 3-fold site of O, with 1 O at 1.47 Å and 3 Zr at 2.17 to 2.36 Å. Those two atoms are 2.39 Å apart.", "F_i(+1) is metastable: in HSE06 the same atoms are 0.39 eV lower as another defect, which isn't counted and wasn't itself searched. There: One O lies between the sites, with 3 O at 2.06 to 2.31 Å, 3 Zr at 2.28 to 2.73 Å and 1 F at 2.39 Å. One F lies on a 3-fold site of O, with 3 Zr at 2.18 to 2.28 Å and 5 O at 2.39 to 2.70 Å. Those two atoms are 2.39 Å apart. Its largest moments, in μB, are 1.18 on O, 0.43 on O, 0.29 on O and 0.10 on O.", "F_i(0) has more of the host's atoms off their sites than at -1, so its further carriers may be held by the rearranged host as much as by the defect.", "In r²SCAN, at some Fermi levels, the atoms of F_i are lower as another defect of charge +1, which isn't counted. There: One F lies on a 3-fold site of O, with 3 Zr at 2.17 to 2.27 Å and 5 O at 2.39 to 2.73 Å. One O lies 0.77 Å from a 3-fold site of O, with 1 O at 1.47 Å and 3 Zr at 2.17 to 2.36 Å. Those two atoms are 2.39 Å apart.", "In HSE06 the host traps a hole by itself, 0.17 eV from the band's edge, so a further one that a defect holds no more than 0.05 eV deeper isn't counted."]}, "run_times": ["search of many r²SCAN relaxations, four at a time, in the small cell, 11 runs (72 to 73 atoms): 713 to 2,037 s each on 16 vCPUs (AMD EPYC).", "r²SCAN relaxation, in the main cell, 35 runs: 39 to 328 s each on 8 vCPUs (AMD EPYC, Intel Xeon).", "HSE06 band edges, in the primitive cell (12 atoms): 15 s on 32 vCPUs (AMD EPYC).", "r²SCAN band edges, in the primitive cell, 2 runs (12 atoms): 4 to 33 s each on 32 vCPUs (AMD EPYC).", "HSE06 relaxation, in the main cell, 26 runs: 7 to 22 s each on one H100.", "r²SCAN relaxation, in the large cell, 3 runs: 4 to 7 s each on one H100.", "PBE0 relaxation, in the main cell, 3 runs: 5 to 7 s each on one H100.", "PBE0 band edges, in the primitive cell (12 atoms): 13 s on 32 vCPUs (AMD EPYC)."]}